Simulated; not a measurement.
{"formula": "Ni3V(PO4)4", "space_group": "Pm", "property": "band gap", "method": {"name": "HSE06, without phonons or spin–orbit coupling", "program": "dft", "known_error": "In our tests on 44 magnetic insulators of 3d metals, HSE06 missed the measured gap, mostly an edge of absorption, by 0.7 eV on average, and was usually too wide."}, "notes": ["HSE06 can hold up moments and open a false gap in a compound that is really a metal, as many with one d electron or a mixed valence are.", "Coordinates of k are in the reciprocal axes of the conventional cell.", "The remaining notes are on the crystal's structure and ground state.", "r²SCAN+U can choose the wrong magnetic order, or give one to a crystal that really has none."], "caution": "The crystal's structure or ground state is in some doubt; see the notes after the results.", "structure": {"cell": {"a": 4.746, "b": 5.693, "c": 9.744, "beta": 91.34}, "sites": [["Ni", "1a", 0, 0, 0], ["Ni", "1a", 0.399, 0, 0.4977], ["Ni", "1b", 0.5034, 0.5, 0.0396], ["V", "1b", 0.9055, 0.5, 0.5465], ["P", "1a", 0.5655, 0, 0.1773], ["P", "1a", 0.8758, 0, 0.6845], ["P", "1b", 0.0462, 0.5, 0.8678], ["P", "1b", 0.319, 0.5, 0.3633], ["O", "1a", 0.1876, 0, 0.6663], ["O", "1a", 0.2452, 0, 0.1585], ["O", "1a", 0.6182, 0, 0.3321], ["O", "1a", 0.7747, 0, 0.8283], ["O", "1b", 0.0997, 0.5, 0.7038], ["O", "1b", 0.2805, 0.5, 0.2134], ["O", "1b", 0.632, 0.5, 0.4106], ["O", "1b", 0.7338, 0.5, 0.8743], ["O", "2c", 0.1637, 0.2977, 0.442], ["O", "2c", 0.2051, 0.2894, 0.9314], ["O", "2c", 0.7132, 0.2102, 0.1061], ["O", "2c", 0.7327, 0.2139, 0.6007]], "relaxed_in": "r²SCAN+U (U = 2.4 eV on Ni and 1 eV on V)", "starting_structure": "a calculated one from the Alexandria database"}, "values": {"band_gap_eV": 0.3, "gap_type": "direct", "valence_top_at": "zone-boundary point k = (0, 0, 0.5)", "conduction_bottom_at": "zone-boundary point k = (0, 0, 0.5)", "least_direct_gap_eV": 0.3, "sizes_of_the_largest_moments_within_atomic_spheres_μB": {"Ni": 1.71, "O": 0.19}}, "ground_state": {"method": "r²SCAN+U", "program": "dft", "energy_above_hull_meV_per_atom": 107, "band_gap_eV": 0.0, "magnetic_order": "ferromagnetic", "kind_of_order_is_decided_in_this_method": false}, "notes_on_the_results": {"notes": ["Both edges belong to the majority spin.", "The conduction bands are as low at Γ, to within 0.01 eV.", "The remaining notes are on the crystal's structure and ground state.", "The magnetic order is undecided, since the lowest states are too close to rank with confidence.", "The crystal comes out as a metal with its U, which suits insulators: a U favours moments, and an order of charges or orbitals that would open a gap can be missed."]}, "run_times": {"this_property": ["HSE06 single point with band energies, 3 runs (24 atoms, 64 k-points, spin-polarised): from 2.7 min (bands at 5 k-points) to 3.2 min (bands at 4 k-points) on 16 vCPUs (AMD EPYC), summing to 8.7 min.", "PBEsol+U single point, 2 runs (24 atoms, 12 k-points, spin-polarised): 13 to 16 s each on 4 vCPUs (AMD EPYC).", "PBEsol+U search for the lowest filling of the orbitals (24 atoms, 12 k-points, spin-polarised, light settings): 65 s on 4 vCPUs (AMD EPYC).", "Together these used 2.4 vCPU-hours."]}}